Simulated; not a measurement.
{"material": "amorphous Zr₅₆P₂₅Ir₁₄Si₅", "nominal_atomic_percent": {"Ir": 14.0, "P": 25.0, "Si": 5.0, "Zr": 56.0}, "how_its_cells_were_made": "The learned potential PET-MAD-S 1.6 cooled 6 melts of about 100 atoms (starting temperature 2600 to 2800 K) at 28 to 31 K/ps, with its pressure corrected to DFT's, to 45% of their starting temperature, and then to 300 K in a few ps. VASP, in r²SCAN at one k-point, without spin, then relaxed each glass's atoms and volume at 0 K. So fast a quench leaves more disorder than a real glass has, and the composition may really crystallise or unmix.", "cell": "Number 2 of 6. One cell's values scatter about the glass's.", "atoms_in_the_cell": {"Ir": 14, "P": 26, "Si": 5, "Zr": 57}, "structure": {"method": "A learned potential's quench, relaxed in r²SCAN by VASP.", "cubic_cell_side_angstrom": 12.433, "positions_angstrom": {"Ir": [[6.43, 12.01, 6.83], [3.49, 9.18, 0.06], [0.45, 8.26, 9.34], [5.34, 3.01, 0.83], [6.55, 0.62, 4.33], [8.17, 12.23, 0.43], [9.41, 3.92, 9.49], [12.24, 7.78, 2.76], [9.72, 10.0, 5.37], [2.39, 9.79, 4.05], [2.79, 6.76, 9.22], [3.62, 5.54, 0.91], [3.67, 5.53, 3.92], [0.58, 11.09, 10.49]], "P": [[8.69, 9.73, 0.03], [5.36, 9.8, 6.73], [4.48, 1.96, 9.22], [9.93, 2.43, 3.62], [3.17, 1.38, 4.21], [3.38, 10.78, 2.08], [11.36, 11.98, 5.82], [8.55, 5.48, 1.41], [7.41, 6.87, 6.49], [5.59, 5.07, 9.31], [12.11, 5.02, 5.22], [9.94, 10.98, 9.19], [4.86, 10.78, 11.04], [7.48, 4.52, 4.35], [7.36, 11.82, 2.54], [1.4, 4.91, 9.95], [1.39, 2.17, 7.28], [12.12, 8.87, 11.44], [7.04, 0.39, 8.99], [11.96, 5.46, 0.36], [7.02, 8.32, 9.94], [0.39, 2.83, 2.37], [11.49, 11.56, 2.04], [6.42, 8.27, 2.71], [10.41, 7.24, 7.94], [9.78, 2.38, 7.68]], "Si": [[3.23, 1.81, 12.36], [8.18, 2.03, 12.26], [12.08, 1.08, 11.08], [3.24, 6.25, 6.52], [1.64, 11.15, 8.35]], "Zr": [[9.74, 8.62, 10.18], [8.33, 6.99, 3.95], [4.48, 1.61, 6.6], [6.95, 2.89, 8.53], [5.73, 4.93, 6.33], [5.99, 5.56, 2.35], [11.35, 5.99, 10.19], [4.88, 7.0, 11.22], [1.2, 5.48, 2.39], [2.57, 11.76, 12.12], [10.87, 7.52, 5.16], [6.9, 4.42, 11.69], [10.78, 1.52, 1.16], [5.1, 7.75, 5.04], [5.67, 0.95, 11.3], [7.45, 7.55, 0.19], [3.01, 3.21, 2.18], [4.28, 11.37, 4.86], [9.9, 4.02, 12.04], [8.11, 9.17, 7.46], [2.09, 1.18, 9.63], [11.49, 2.32, 5.65], [5.97, 10.29, 0.95], [3.77, 4.07, 11.03], [11.83, 0.38, 8.32], [3.71, 7.86, 2.24], [4.36, 11.56, 8.57], [3.23, 4.07, 8.14], [9.51, 5.03, 6.54], [10.75, 11.18, 11.94], [2.15, 3.82, 5.33], [1.59, 12.32, 5.96], [9.04, 12.28, 7.11], [7.16, 10.25, 4.63], [1.43, 0.25, 2.61], [10.75, 4.67, 2.82], [8.03, 2.37, 5.59], [7.77, 2.74, 2.29], [9.59, 0.0, 3.85], [9.34, 1.12, 10.15], [2.63, 9.07, 6.92], [0.54, 6.27, 7.47], [0.83, 3.3, 12.16], [1.59, 7.34, 4.67], [2.77, 9.26, 10.05], [7.49, 10.82, 10.46], [4.9, 0.59, 2.08], [0.9, 9.67, 1.18], [12.04, 3.23, 9.0], [11.62, 9.73, 7.49], [9.38, 9.82, 2.45], [5.24, 3.02, 4.08], [12.23, 10.13, 4.15], [10.47, 7.54, 0.75], [1.7, 6.85, 11.9], [8.04, 6.08, 9.13], [5.21, 7.53, 8.14]]}}, "density": {"method": "The volume that VASP's r²SCAN gave after the learned potential's quench.", "known_error": "Against 31 measured amorphous metals it was 3% high on average, and its root-mean-square error in a change was 9%.", "g_per_cm3": 7.63}, "resistivity": {"method": "Calculated by the Kubo–Greenwood formula, in r²SCAN without spin, by our plane-wave PAW DFT code, at 500 eV on a shifted 3×3×3 mesh. The formula's delta function is broadened to a half-width of 0.1 eV at 1/e of its height. The conductivity is averaged over the axes. The structure is VASP's relaxed one, with no thermal motion, so the temperature enters only by the Fermi function. Spin–orbit coupling, localisation beyond the cell, and a real sample's impurities, voids and surfaces are left out.", "known_error": "It narrowly missed our bar on 93 measured amorphous metals with under 40% of Mn, Fe and Co. It was about 10% low on average, and the root-mean-square error of the logarithm was 26% (32% among films), against 53% for one constant. By a split made afterwards, the 71 that are based on transition metals give 21% against 28%, with 83% of clearly different pairs in the right order, where our bar is 85%. All ten that measure over 300 µΩ cm came out at 0.4 to 0.7 of that. Only one of the 93 held nitrogen, and none was a boride or phosphide of an early transition metal.", "at_300_k_microohm_cm": 216.0, "at_other_broadenings_microohm_cm": {"0.05 eV": 216.0, "0.2 eV": 214.0, "0.4 eV": 199.0}, "notes_on_the_results": {"cautions": ["The ten checked alloys that were calculated at over 200 µΩ cm came out at 0.5 to 1.4 of their measured values, and mostly too low."]}}, "density_of_states": {"method": "Our sums over the same levels, in r²SCAN without spin, by our plane-wave PAW DFT code, each broadened by exp(−x²/s²) with s = 0.15 eV, and counting both spins.", "known_error": "It wasn't checked against measurements. A measured Sommerfeld coefficient is larger than the bare one, by the electrons' coupling to vibrations and spins.", "at_the_fermi_level_per_ev_and_atom": 0.61}, "run_times": ["r²SCAN ground state and Kubo–Greenwood sums in our DFT code (102 atoms): 237 s on 16 vCPUs (AMD EPYC)."]}